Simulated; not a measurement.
{"title": "Co-reactant's ligand exchange, on α-cristobalite SiO₂(101) with 4.9 single silanols per nm²: first Si₂Cl₆ binds at O–H and loses Cl as HCl; and in this step glycol replaces the grafted group's Cl with OCH₂CH₂OH, releasing HCl", "sort": "co-reactant's ligand exchange", "process": "Steps of this sort occur in a co-reactant's half-cycle of atomic layer deposition. These molecules and this surface are one of many combinations that were calculated for comparison, and need not be a working process.", "equation": "O–Si(SiCl₃)Cl₂* + glycol → O–Si(SiCl₃)Cl(OCH₂CH₂OH)* + HCl", "notation": "A star marks what is bound to the surface. The atoms before a grafted atom count the surface's hydrogens that its ligands have taken, and it may be bonded to more. SiCl₃ is trichlorosilyl.", "surface": "α-cristobalite SiO₂(101) with 4.9 single silanols per nm², carrying the product of O–H* + Si₂Cl₆ → O–Si(SiCl₃)Cl₂* + HCl. Its Si atom is bonded to one O of the face's own", "molecules": ["Si₂Cl₆, hexachlorodisilane (HCDS)", "glycol, ethylene glycol", "HCl, hydrogen chloride"], "series": [{"series": "on α-cristobalite SiO₂(101) with 4.9 single silanols per nm²: first a precursor of Si binds at O–H and loses Cl as HCl; and in this step glycol replaces the grafted group's Cl with OCH₂CH₂OH, releasing HCl", "what_changes": "the rest of the precursor", "here": "Si₂Cl₆"}, {"series": "on α-cristobalite SiO₂(101) with 4.9 single silanols per nm²: first Si₂Cl₆ binds at O–H and loses Cl as HCl; and in this step HY replaces the grafted group's Cl with Y, releasing HCl", "what_changes": "the molecule HY", "here": "glycol"}], "method": {"slab": "The slab was cut from the bulk crystal, with two sheets of tetrahedra. Its lowest layers are held at the bulk's places, and their cut bonds are capped with H. Its top was annealed with the learned potential PET-MAD-S 1.6, and r²SCAN+rVV10 then chose among several forms. The cell has r²SCAN+rVV10's own lattice constants. For this record DFT relaxed all but the 40 held atoms of the slab's 118 (Si₃₄H₁₅O₆₄Cl₅), in a periodic cell of 12.86 by 12.86 Å at 99° (1.63 nm²) that is 25 Å high. Any DFT that went into making the slab beforehand, as for its lattice constants, was done in our DFT code, another plane-wave PAW code.", "dft": "Plane-wave PAW DFT in VASP 6.6.1, with a cutoff of 500 eV, the Γ point alone, Gaussian smearing of 0.01 eV and a dipole correction. Each gas is one molecule in a box, at the same cutoff. The PAW datasets are VASP's C_GW_new, Cl_h, H_GW, O_GW_new and Si, whose projectors are applied in real space on slabs. Structures were converged on r²SCAN+rVV10's own forces, to 0.03 eV/Å unless a doubt says otherwise, by our optimiser, in which a learned potential only chooses the next point. Each energy is then a single point from a fresh start, with its total moment held at a whole number. Where a closed shell on a slab had orbitals that polarise easily, or a narrow gap, a start with opposed moments was tried too, and a triplet if that won, if the gap was narrow or, in r²SCAN+rVV10, if one atom had filled and empty levels close together. A molecule with a small gap was tried at other total moments. Other methods began from r²SCAN+rVV10's moments, and on a slab kept an open shell's total. The lowest state is given, and that search can miss a lower one. The values in HSE06-D3(BJ), rev-vdW-DF2 and RPBE are such single points on r²SCAN+rVV10's structures, and not those methods' own minima or saddles. RPBE has no dispersion term, so can put a state that dispersion binds, as it does a large adsorbed molecule, far too high. Short launches in RPBE start each run, seed its spins, and print the charges of r²SCAN+rVV10's orbitals, which they then hold still. Their energies and forces, of which VASP can warn, aren't used.", "search": "Paths were searched with the potential PET-MAD (PET-MAD-S 1.6, learned from r²SCAN without spin), with D3(BJ) added. From 5 choices of reacting atoms it relaxed 288 poses with the bonds half made, tried to climb from 35 of them to saddles, and drove the bonds from 20 other starts, and found 36 paths, repeats included. The choices were of these sorts: at the grafted Si, with the molecule's hydrogen going straight to the Cl; at the grafted Si, with the molecule's proton passed on by an OH bonded to one Si. A second learned potential made 191 further searches for saddles and relaxed 200 poses of the adsorbed gas. The path that is given began as the second potential's proposal. 8 of the lowest paths were then tried in DFT. The record gives one that runs downhill from the gas if there is one, and otherwise the lowest, preferring those without side reactions. Each saddle has a negative curvature in DFT, and was followed down on both sides. A lower path, or another reaction altogether, may exist. Any barrier between the gas and the path's start wasn't searched for in DFT.", "clusters": "A value “on a cluster” is the slab's in HSE06-D3(BJ), plus the named method's less HSE06-D3(BJ)'s on C2H14Cl2O4Si3, which is cut from each structure around the reacting atoms, with H on its 7 cut bonds. A gas is its own cluster. Those runs are PySCF's, all-electron and scalar-relativistic (X2C), with density fitting and no counterpoise correction. The functionals are in x2c-TZVPPall with added diffuse functions, and the VV10 and rVV10 terms are evaluated on densities that were converged without them. CCSD(T) is on restricted Hartree–Fock orbitals in x2c-TZVPPall, with a frozen core, and without the empty natural orbitals that MP2 and HSE06 hardly fill. MP2 adds those orbitals and the step to x2c-QZVPPall with diffuse functions, without extrapolating. Whatever the cluster leaves out, such as most of a molecule's binding by dispersion, stays the hybrid's. As a test of the cut, the change from r²SCAN+rVV10 to HSE06-D3(BJ) in the barrier differs by 0.07 eV between cluster and slab, or 11% of that value. In six other cases, ωB97M-V's values on a cluster lay a mean 0.07 eV (6%) from its values on the whole slab in our DFT code, mostly binding more, and 0.19 eV (25%) for one adsorption.", "zero_point_terms": "They are harmonic, from the vibrations of 18 atoms at and around the reacting bonds, with all the others held. Each is for r²SCAN+rVV10's own states, and needn't suit a method whose value is between others. DFT's are from central differences of 0.03 Å, which soften the turning of an X–H, so that a free H₂'s or HF's reads up to about 200i cm⁻¹. "}, "known_errors": ["This sort of step missed our check against measurements. Against 4 measured apparent activation energies, of silanes with silica's OH and of water with Al–CH₃, with zero-point terms added, r²SCAN+rVV10 was off by 0.27 eV on average (31% of their mean size), and too low in 2. On the same structures the error was 0.26 eV (30%) in HSE06-D3(BJ), 0.28 eV (33%) in rev-vdW-DF2, 0.48 eV (56%) in RPBE. Of 5 differences over 0.3 eV between those cases, r²SCAN+rVV10 had the right sign in 3, and was off by 0.45 eV (55%) on average. One reference was measured in supercritical CO₂, and one is our slope through two measured rates. No barrier of a metal precursor, or on a nitride, was checked. As a rough test of energies, one molecule's ligand exchanges in r²SCAN+rVV10 released this share of a whole cycle's measured heat, which includes the film's condensation: 72% for Al₂O₃. These checks, and any counts of repeated searches, are from calculations in our DFT code, another code. On our DFT code's structures for 81 cases, VASP's barriers and energies differed from that code's by a mean 0.016 eV in r²SCAN+rVV10 (1.4% of their mean size), by 0.009 eV or less in HSE06-D3(BJ) and RPBE (under 1%), and by 0.031 eV in rev-vdW-DF2 (3%). In the 38 quickest of 64 cases that were repeated whole, r²SCAN+rVV10's values differed by a median 0.013 eV (1%). But three of those searches ended with another path or site, and had values up to fourfold, or 1.5 eV, apart.", "In 97 random steps of this kind, searched with one potential, a second search with twice the tries found a path more than 0.1 eV lower, or one with no barrier, in 16, where barriers averaged 0.9 eV. Three slower ones hadn't ended, and neither search can find a mechanism that wasn't among its routes.", "In our DFT code, a finer k-mesh moved barriers and reaction energies by under 0.01 eV on average (under 1%), and by 0.17 eV at most.", "Energies are electronic ones, extrapolated to no smearing, with no zero-point, thermal or entropy terms and no spin–orbit coupling. They hold for this slab and coverage, and the slab's size wasn't varied for this case."], "doubts": ["Some of these results are doubtful; see the notes after them."], "reacting_bonds": {"site_and_mechanism": "at the grafted Si, with the molecule's proton passed on by an OH bonded to one Si", "bonds_to_form": ["Si112–O119", "H123–O98", "H102–Cl118"], "bonds_to_break": ["O119–H123", "O98–H102", "Si112–Cl118"]}, "outcome": "One saddle was found on the path. The path's largest rise is from the adsorbed complex to the products apart.", "values": [{"quantity": "barrier", "definition": "The energy of the saddle less that of the adsorbed complex. The path itself starts 0.57 eV above the latter, and no barrier between those two was calculated.", "eV": {"r²SCAN+rVV10": 0.61, "CCSD(T) on a cluster": 0.76, "HSE06-D3(BJ)": 0.68, "rev-vdW-DF2": 0.61, "RPBE": 0.79, "ωB97M-V on a cluster": 0.62}, "agreement": "The slab's 3 methods with dispersion span 0.07 eV, or 11% of r²SCAN+rVV10's value.", "zero_point_term_to_add_eV": {"r²SCAN+rVV10": -0.12}}, {"quantity": "saddle's energy from the gas", "definition": "The energy of the saddle less that of the reactants apart. It's negative where the saddle lies below the gas's level.", "eV": {"r²SCAN+rVV10": -0.49, "CCSD(T) on a cluster": -0.23, "HSE06-D3(BJ)": -0.31, "rev-vdW-DF2": -0.41, "RPBE": 0.71, "ωB97M-V on a cluster": -0.36}, "agreement": "The slab's 3 methods with dispersion agree on the sign, and span 0.18 eV, or 37% of r²SCAN+rVV10's value. RPBE, without dispersion, has the opposite sign to r²SCAN+rVV10.", "zero_point_term_to_add_eV": {"r²SCAN+rVV10": -0.01}}, {"quantity": "reverse barrier", "definition": "The energy of the saddle less that of the path's end.", "eV": {"r²SCAN+rVV10": 0.44, "CCSD(T) on a cluster": 0.64, "HSE06-D3(BJ)": 0.51, "rev-vdW-DF2": 0.43, "RPBE": 0.86, "ωB97M-V on a cluster": 0.49}, "agreement": "The slab's 3 methods with dispersion span 0.08 eV, or 18% of r²SCAN+rVV10's value.", "zero_point_term_to_add_eV": {"r²SCAN+rVV10": 0.0}}, {"quantity": "largest rise", "definition": "Each method's own largest rise from one state to a later one, between the reactants and the products, among the states that it calculated. In r²SCAN+rVV10 it's from the adsorbed complex to the products apart.", "eV": {"r²SCAN+rVV10": 0.68, "CCSD(T) on a cluster": 0.76, "HSE06-D3(BJ)": 0.71, "rev-vdW-DF2": 0.66, "RPBE": 0.79, "ωB97M-V on a cluster": 0.62}, "agreement": "The slab's 3 methods with dispersion span 0.05 eV, or 7% of r²SCAN+rVV10's value.", "zero_point_term_to_add_eV": {"r²SCAN+rVV10": -0.18}}, {"quantity": "adsorption energy", "definition": "The energy of the adsorbed complex less that of the reactants apart. It's negative where the gas binds, before it reacts. Only places near the reacting sites were searched.", "eV": {"r²SCAN+rVV10": -1.11, "CCSD(T) on a cluster": -0.99, "HSE06-D3(BJ)": -1.0, "rev-vdW-DF2": -1.02, "RPBE": -0.08, "ωB97M-V on a cluster": -0.99}, "agreement": "The slab's 3 methods with dispersion agree on the sign, and span 0.11 eV, or 10% of r²SCAN+rVV10's value. RPBE, without dispersion, has the same sign as r²SCAN+rVV10.", "zero_point_term_to_add_eV": {"r²SCAN+rVV10": 0.11}}, {"quantity": "reaction energy", "definition": "The energy of the products apart less that of the reactants apart. It's negative where the step releases energy. The surface after was relaxed from this path's end, and may not be in its lowest form.", "eV": {"r²SCAN+rVV10": -0.42, "CCSD(T) on a cluster": -0.41, "HSE06-D3(BJ)": -0.29, "rev-vdW-DF2": -0.36, "RPBE": 0.02, "ωB97M-V on a cluster": -0.39}, "agreement": "The slab's 3 methods with dispersion agree on the sign, and span 0.13 eV, or 31% of r²SCAN+rVV10's value.", "zero_point_term_to_add_eV": {"r²SCAN+rVV10": -0.07}}, {"quantity": "reaction energy to the lowest product found", "definition": "The same equation's energy, to the lowest product of a separate search over sites and conformers, which a learned potential proposed and DFT relaxed. No path to that product was calculated. This case's series take this value. Its route or site, before it relaxed: at the grafted Si, with the molecule's proton passed on by an OH bonded to one Si. In it O97 is bonded to H123 and Si73; Si112 is bonded to O119, O105, Cl118 and Si114; O119 is bonded to C120 and Si112; H123 is bonded to O97.", "eV": {"r²SCAN+rVV10": -0.71, "HSE06-D3(BJ)": -0.61, "rev-vdW-DF2": -0.66, "RPBE": -0.18}, "agreement": "The slab's 3 methods with dispersion agree on the sign, and span 0.10 eV, or 14% of r²SCAN+rVV10's value. RPBE, without dispersion, has the same sign as r²SCAN+rVV10."}, {"quantity": "reaction energy before anything leaves", "definition": "The energy of the path's end less that of the reactants apart.", "eV": {"r²SCAN+rVV10": -0.93, "CCSD(T) on a cluster": -0.86, "HSE06-D3(BJ)": -0.83, "rev-vdW-DF2": -0.84, "RPBE": -0.15, "ωB97M-V on a cluster": -0.86}, "agreement": "The slab's 3 methods with dispersion agree on the sign, and span 0.10 eV, or 11% of r²SCAN+rVV10's value. RPBE, without dispersion, has the same sign as r²SCAN+rVV10.", "zero_point_term_to_add_eV": {"r²SCAN+rVV10": -0.01}}, {"quantity": "desorption energy of what leaves", "definition": "The energy of the products apart less that of the path's end. It includes the surface's relaxation afterwards, and no barrier to it was searched for.", "eV": {"r²SCAN+rVV10": 0.51, "CCSD(T) on a cluster": 0.45, "HSE06-D3(BJ)": 0.53, "rev-vdW-DF2": 0.49, "RPBE": 0.17, "ωB97M-V on a cluster": 0.46}, "agreement": "The slab's 3 methods with dispersion agree on the sign, and span 0.04 eV, or 8% of r²SCAN+rVV10's value. RPBE, without dispersion, has the same sign as r²SCAN+rVV10.", "zero_point_term_to_add_eV": {"r²SCAN+rVV10": -0.06}}], "rate_constants": {"about": "log₁₀ of rates in s⁻¹ over one saddle at one site, by harmonic transition-state theory. Each takes its method's energies, and r²SCAN+rVV10's quantum vibrations of the atoms that the zero-point terms cover, with those under 50 cm⁻¹ raised to that. The spread is that of the methods with dispersion. It isn't the whole error, since tunnelling, other paths, anharmonic motion and the other atoms' entropy are left out. None is given where a barrier is too low for the theory, or from a molecule that the method binds by under 3kT. They haven't been checked against measurements, and aren't rates of growth or etching.", "tables": [{"of": "From the gas over the saddle. It's for a free site and an ideal gas at 1 Torr, and holds while adsorbed molecules mostly desorb again. None is given where they would mostly fill the site.", "rates": [{"celsius": 100, "log10_per_second": {"r²SCAN+rVV10": null, "CCSD(T) on a cluster": 1.9, "HSE06-D3(BJ)": 3.1, "rev-vdW-DF2": 4.4, "RPBE": -10.7, "ωB97M-V on a cluster": 3.7}}, {"celsius": 200, "log10_per_second": {"r²SCAN+rVV10": 4.0, "CCSD(T) on a cluster": 1.1, "HSE06-D3(BJ)": 2.1, "rev-vdW-DF2": 3.1, "RPBE": -8.8, "ωB97M-V on a cluster": 2.6}, "spread_in_decades": 2.9}, {"celsius": 300, "log10_per_second": {"r²SCAN+rVV10": 3.0, "CCSD(T) on a cluster": 0.7, "HSE06-D3(BJ)": 1.4, "rev-vdW-DF2": 2.3, "RPBE": -7.6, "ωB97M-V on a cluster": 1.9}, "spread_in_decades": 2.3}, {"celsius": 400, "log10_per_second": {"r²SCAN+rVV10": 2.3, "CCSD(T) on a cluster": 0.3, "HSE06-D3(BJ)": 1.0, "rev-vdW-DF2": 1.7, "RPBE": -6.7, "ωB97M-V on a cluster": 1.4}, "spread_in_decades": 2.0}]}, {"of": "From the adsorbed complex over the saddle. The molecule can desorb instead, so this doesn't rank gases by how readily they react.", "rates": [{"celsius": 100, "log10_per_second": {"r²SCAN+rVV10": 5.6, "CCSD(T) on a cluster": 3.6, "HSE06-D3(BJ)": 4.7, "rev-vdW-DF2": 5.7, "RPBE": null, "ωB97M-V on a cluster": 5.5}, "spread_in_decades": 2.1}, {"celsius": 200, "log10_per_second": {"r²SCAN+rVV10": 7.0, "CCSD(T) on a cluster": 5.5, "HSE06-D3(BJ)": 6.3, "rev-vdW-DF2": 7.1, "RPBE": null, "ωB97M-V on a cluster": 6.9}, "spread_in_decades": 1.6}, {"celsius": 300, "log10_per_second": {"r²SCAN+rVV10": 8.0, "CCSD(T) on a cluster": 6.6, "HSE06-D3(BJ)": 7.3, "rev-vdW-DF2": 8.0, "RPBE": null, "ωB97M-V on a cluster": 7.8}, "spread_in_decades": 1.4}, {"celsius": 400, "log10_per_second": {"r²SCAN+rVV10": 8.6, "CCSD(T) on a cluster": 7.5, "HSE06-D3(BJ)": 8.1, "rev-vdW-DF2": 8.6, "RPBE": null, "ωB97M-V on a cluster": 8.5}, "spread_in_decades": 1.1}]}, {"of": "Backwards from the path's end over the saddle. The molecule can desorb instead, so this doesn't rank gases by how readily they react.", "rates": [{"celsius": 100, "log10_per_second": {"r²SCAN+rVV10": 5.4, "CCSD(T) on a cluster": 2.7, "HSE06-D3(BJ)": 4.4, "rev-vdW-DF2": 5.5, "RPBE": -0.3, "ωB97M-V on a cluster": 4.7}, "spread_in_decades": 2.8}, {"celsius": 200, "log10_per_second": {"r²SCAN+rVV10": 6.6, "CCSD(T) on a cluster": 4.5, "HSE06-D3(BJ)": 5.8, "rev-vdW-DF2": 6.7, "RPBE": null, "ωB97M-V on a cluster": 6.0}, "spread_in_decades": 2.2}, {"celsius": 300, "log10_per_second": {"r²SCAN+rVV10": 7.3, "CCSD(T) on a cluster": 5.6, "HSE06-D3(BJ)": 6.7, "rev-vdW-DF2": 7.4, "RPBE": null, "ωB97M-V on a cluster": 6.9}, "spread_in_decades": 1.8}, {"celsius": 400, "log10_per_second": {"r²SCAN+rVV10": 7.9, "CCSD(T) on a cluster": 6.4, "HSE06-D3(BJ)": 7.3, "rev-vdW-DF2": 7.9, "RPBE": null, "ωB97M-V on a cluster": 7.5}, "spread_in_decades": 1.5}]}]}, "notes": ["HSE06-D3(BJ)'s exact exchange is on VASP's coarser grid (PRECFOCK = Fast). "], "states": {"about": "All of these are r²SCAN+rVV10's, unless a key names another method. An atom's number is its place in the cell, and a bonded neighbour is any atom within about 1.3 times the sum of the covalent radii, which at a saddle can be a mere contact. Energies count from the surface before the step, with any arriving gas far away. An imaginary wavenumber is from DFT's curvature along a direction that the optimiser's model gave, so its size is roughly a lower limit. Stiff vibrations are the harmonic ones above 1300 cm⁻¹, of the atoms around the reacting bonds alone. A slab's gap and edges are those of the whole thin slab at its k-points, surface states and underside included, so they aren't the material's own. Where a molecule has no bound empty level, its LUMO is a state of its box. The dipole is the whole cell's, and is positive where its positive end is on top. Bader's charges are from VASP's smooth valence density, in basins that critic2 found, and in tests lay up to 0.23 e from those of our DFT code (about 6% of Si's, and 10% of H's). Bader's charges are left out where their basins were doubtful, and on a slab with covalent bonds between like atoms, where their signs can mislead. Hirshfeld's are on another scale, and are usually several times smaller. ", "in_order": [{"state": "the surface before the step", "is": "a minimum", "lengths_Å": {"H102–Cl118": 2.85, "O98–H102": 0.96, "Si112–Cl118": 2.05}, "stiff_vibrations_per_cm": [3811], "bonded_neighbours_Å": {"O98": "H102 0.96, Si74 1.63", "H102": "O98 0.96", "Si112": "O105 1.61, Cl117 2.03, Cl118 2.05, Si114 2.34", "Cl118": "Si112 2.05"}, "hirshfeld_charges_e": {"O98": -0.29, "H102": 0.16, "Si112": 0.33, "Cl118": -0.08}, "gap_eV": {"r²SCAN+rVV10": 6.02, "HSE06-D3(BJ)": 6.8}, "band_edges_from_the_vacuum_eV": {"r²SCAN+rVV10": {"highest_filled": -7.78, "lowest_empty": -1.76}, "HSE06-D3(BJ)": {"highest_filled": -8.32, "lowest_empty": -1.52}}, "dipole_e_Å": -0.11}, {"state": "the arriving gas", "is": "a molecule of C₂H₆O₂", "lengths_Å": {"O119–H123": 0.96}, "bonded_neighbours_Å": {"O119": "H123 0.96, C120 1.42", "H123": "O119 0.96"}, "bader_charges_e": {"O119": -1.19, "H123": 0.64}, "hirshfeld_charges_e": {"O119": -0.24, "H123": 0.14}, "homo_lumo_gap_eV": {"r²SCAN+rVV10": 6.16, "HSE06-D3(BJ)": 6.82}}, {"state": "the adsorbed complex", "is": "a minimum off the path, the lowest that was found with the gas whole, which may lie at another site", "energy_eV": -1.11, "lengths_Å": {"O119–H123": 0.98, "O119–H109": 1.65, "O122–H102": 1.65}, "bonded_neighbours_Å": {"H102": "O98 0.99", "H109": "O106 1.00", "O119": "H123 0.98, C120 1.43", "O122": "H128 0.97, C121 1.43", "H123": "O119 0.98"}, "bader_charges_e": {"H102": 0.68, "H109": 0.68, "O119": -1.2, "O122": -1.23, "H123": 0.66, "sum over the atoms from the gas": 0.05}, "hirshfeld_charges_e": {"H102": 0.11, "H109": 0.11, "O119": -0.17, "O122": -0.17, "H123": 0.12}, "gap_eV": {"r²SCAN+rVV10": 5.73, "HSE06-D3(BJ)": 6.76}, "dipole_e_Å": 0.1}, {"state": "the path's start", "is": "a minimum", "energy_eV": -0.53, "lengths_Å": {"Si112–O119": 1.82, "H123–O98": 1.51, "H102–Cl118": 2.27, "O119–H123": 1.03, "O98–H102": 0.97, "Si112–Cl118": 2.52}, "other_bonds_since_the_reactants": "Si112–O122 formed"}, {"state": "the saddle", "is": "a saddle", "energy_eV": -0.49, "lengths_Å": {"Si112–O119": 1.72, "H123–O98": 1.23, "H102–Cl118": 1.91, "O119–H123": 1.17, "O98–H102": 1.02, "Si112–Cl118": 3.29}, "angles_deg": {"H123–O119–Si112": 119, "Cl118–Si112–O119": 73, "O119–H123–O98": 172, "H102–O98–H123": 99, "O98–H102–Cl118": 150, "Si112–Cl118–H102": 80}, "bonded_neighbours_Å": {"O98": "H102 1.02, H123 1.23, Si74 1.66", "H102": "O98 1.02", "Si112": "O105 1.62, O119 1.72, Cl117 2.05, Si114 2.35", "Cl118": "none", "O119": "H123 1.17, C120 1.45, Si112 1.72", "H123": "O119 1.17, O98 1.23"}, "bader_charges_e": {"O98": -1.49, "H102": 0.69, "Si112": 2.43, "Cl118": -0.73, "O119": -1.34, "H123": 0.68}, "hirshfeld_charges_e": {"O98": -0.2, "H102": 0.11, "Si112": 0.38, "Cl118": -0.27, "O119": -0.12, "H123": 0.12}, "gap_eV": {"r²SCAN+rVV10": 5.51, "HSE06-D3(BJ)": 6.29}, "dipole_e_Å": 0.09}, {"state": "the path's end", "is": "a minimum", "energy_eV": -0.93, "lengths_Å": {"Si112–O119": 1.64, "H123–O98": 0.99, "H102–Cl118": 1.33, "O119–H123": 1.69, "O98–H102": 1.67, "Si112–Cl118": 5.63}, "bonded_neighbours_Å": {"O98": "H123 0.99, Si74 1.64", "H102": "Cl118 1.33", "Si112": "O105 1.60, O119 1.64, Cl117 2.03, Si114 2.34", "Cl118": "H102 1.33", "O119": "C120 1.44, Si112 1.64", "H123": "O98 0.99"}, "hirshfeld_charges_e": {"O98": -0.26, "H102": 0.07, "Si112": 0.39, "Cl118": -0.1, "O119": -0.18, "H123": 0.12}, "gap_eV": {"r²SCAN+rVV10": 5.78, "HSE06-D3(BJ)": 6.68}, "dipole_e_Å": 0.32}, {"state": "the surface after the step", "is": "a minimum", "lengths_Å": {"Si112–O119": 1.63, "H123–O98": 0.98, "O119–H123": 1.76}, "bonded_neighbours_Å": {"O98": "H123 0.98, Si74 1.62", "Si112": "O105 1.60, O119 1.63, Cl117 2.03, Si114 2.34", "O119": "C120 1.43, Si112 1.63", "H123": "O98 0.98"}, "bader_charges_e": {"O98": -1.5, "Si112": 2.65, "O119": -1.38, "H123": 0.68}, "hirshfeld_charges_e": {"O98": -0.31, "Si112": 0.39, "O119": -0.18, "H123": 0.11}, "gap_eV": {"r²SCAN+rVV10": 5.76, "HSE06-D3(BJ)": 6.65}, "band_edges_from_the_vacuum_eV": {"r²SCAN+rVV10": {"highest_filled": -7.19, "lowest_empty": -1.43}, "HSE06-D3(BJ)": {"highest_filled": -7.83, "lowest_empty": -1.18}}, "dipole_e_Å": 0.34}, {"state": "the leaving gas", "is": "a molecule of HCl", "lengths_Å": {"H102–Cl118": 1.28}, "stiff_vibrations_per_cm": [2972], "bonded_neighbours_Å": {"H102": "Cl118 1.28", "Cl118": "H102 1.28"}, "bader_charges_e": {"H102": 0.28, "Cl118": -0.28}, "hirshfeld_charges_e": {"H102": 0.11, "Cl118": -0.11}, "homo_lumo_gap_eV": {"r²SCAN+rVV10": 7.8, "HSE06-D3(BJ)": 8.31}}]}, "structures": {"about": "Positions in Å of the reacting groups and the atoms that hold them, with the vacuum along +z. The slab is periodic in its plane, so two bonded atoms may be printed a cell apart. The minima and saddles are r²SCAN+rVV10's.", "the path's start": "Si74 1.27 10.53 12.37; O98 1.49 10.87 13.97; H102 1.41 11.78 14.33; O105 4.81 11.69 14.19; Si112 4.64 11.42 15.79; Si114 5.64 13.40 16.60; Cl117 6.20 10.03 16.14; Cl118 2.57 12.85 15.97; O119 3.43 10.10 15.41; C120 3.00 9.22 16.47; C121 2.79 10.09 17.69; O122 3.95 10.96 17.70; H123 2.66 10.38 14.79; H124 3.79 8.50 16.62; H125 2.08 8.72 16.15; H126 2.77 9.51 18.61; H127 1.89 10.71 17.59; H128 3.75 11.81 18.13", "the saddle": "Si74 1.25 10.54 12.36; O98 1.52 10.87 13.96; H102 1.34 11.71 14.53; O105 4.90 11.62 14.18; Si112 4.59 11.22 15.72; Si114 4.96 13.37 16.61; Cl117 6.12 10.00 16.35; Cl118 1.72 12.78 16.05; O119 3.34 10.10 15.31; C120 2.90 9.09 16.25; C121 2.47 9.80 17.51; O122 3.51 10.77 17.77; H123 2.49 10.44 14.59; H124 3.75 8.42 16.41; H125 2.09 8.54 15.77; H126 2.39 9.11 18.35; H127 1.53 10.33 17.35; H128 3.09 11.62 17.96", "the path's end": "Si74 1.18 10.58 12.37; O98 1.24 11.17 13.90; H102 -0.02 11.75 14.84; O105 4.97 11.59 14.18; Si112 4.55 11.13 15.66; Si114 4.13 13.10 16.85; Cl117 6.05 10.05 16.49; Cl118 -1.00 12.08 15.68; O119 3.19 10.23 15.45; C120 2.71 9.18 16.31; C121 2.12 9.78 17.56; O122 3.19 10.48 18.21; H123 1.97 10.84 14.47; H124 3.54 8.51 16.54; H125 1.95 8.63 15.75; H126 1.73 8.97 18.20; H127 1.30 10.46 17.31; H128 2.83 11.04 18.90"}, "notes_on_the_results": {"doubts": ["The path's start lies 0.57 eV above the adsorbed complex. No path up to it was converged, so a higher saddle may lie there. Or a much easier way may start from that complex."]}, "run_times": ["search for the lowest product with the learned potential PET-MAD and D3(BJ), 2 runs (120 to 128 atoms): 506 to 562 s each on 16 vCPUs (AMD EPYC, Intel Xeon).", "first guesses at the step's saddles with the learned potential PET-MAD and D3(BJ), 2 runs (120 to 128 atoms): 309 to 718 s each on 16 vCPUs (AMD EPYC).", "relaxations with a learned potential, and not DFT, 3 runs (118 to 128 atoms): 28 to 48 s each on one shared H100.", "checks of the proposed structures with the learned potential PET-MAD and D3(BJ), 3 runs (120 to 128 atoms): 36 to 246 s each on 8 vCPUs (AMD EPYC, Intel Xeon).", "search for the step's paths with the learned potential PET-MAD and D3(BJ) (128 atoms): 7,638 s on 16 vCPUs (AMD EPYC).", "searches for saddles and their ends with a learned potential, and not DFT, 3 runs (128 atoms): 21 to 149 s each on one shared H100.", "single points of a molecule or a capped cluster in HSE06-D3(BJ), ωB97M-V, r²SCAN+rVV10, in a triple-zeta basis, in PySCF, 4 runs (2 to 23 atoms): 7 to 266 s each on 8 vCPUs (AMD EPYC, Intel Xeon).", "CCSD(T) of a molecule or a capped cluster in a triple-zeta basis, with MP2 in a quadruple-zeta one, in PySCF, 2 runs (15 to 23 atoms): 199 to 1,315 s each on 16 vCPUs (Intel Xeon).", "CCSD(T) of a molecule or a capped cluster in a triple-zeta basis, with MP2 in a quadruple-zeta one, in PySCF, 2 runs (2 to 10 atoms): 6 to 30 s each on 8 vCPUs (AMD EPYC, Intel Xeon).", "single points of a molecule or a capped cluster in HSE06-D3(BJ), ωB97M-V, r²SCAN+rVV10, in a triple-zeta basis, in PySCF, 3 runs (25 atoms): 159 to 181 s each on 16 vCPUs (AMD EPYC, Intel Xeon).", "CCSD(T) of a molecule or a capped cluster in a triple-zeta basis, with MP2 in a quadruple-zeta one, in PySCF, in which at least one calculation stopped for want of memory, 3 runs (25 atoms): 75 to 81 s each on 16 vCPUs (AMD EPYC).", "CCSD(T) of a molecule or a capped cluster in a triple-zeta basis, with MP2 in a quadruple-zeta one, in PySCF, 3 runs (25 atoms): 1,676 to 1,775 s each on 32 vCPUs (AMD EPYC)."]}